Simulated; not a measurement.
{"formula": "ZnFeGaO4", "space_group": "Imma", "property": "band gap", "method": {"name": "HSE06, without phonons or spin–orbit coupling", "program": "dft", "known_error": "In our tests on 44 magnetic insulators of 3d metals, HSE06 missed the measured gap, mostly an edge of absorption, by 0.7 eV on average, and was usually too wide."}, "notes": ["Whether the gap is direct is judged in the zone of the magnetic cell, which is twice as large as the crystal's primitive cell and folds its bands.", "Excitations within a partly filled d shell can absorb light far below this gap.", "The remaining notes are on the crystal's structure and ground state.", "r²SCAN+U can choose the wrong magnetic order, or give one to a crystal that really has none."], "values": {"band_gap_eV": 3.05, "gap_type": "direct", "least_direct_gap_eV": 3.05, "sizes_of_the_largest_moments_within_atomic_spheres_μB": {"Fe": 4.06, "O": 0.19}}, "structure": {"cell": {"a": 5.922, "b": 5.934, "c": 8.411}, "sites": [["Zn", "4e", 0, 0.25, 0.6242], ["Fe", "4a", 0, 0, 0], ["Ga", "4c", 0.25, 0.25, 0.25], ["O", "8h", 0, 0.0244, 0.2414], ["O", "8i", 0.2315, 0.25, 0.0135]], "relaxed_in": "r²SCAN+U (U = 2.5 eV on Fe)", "starting_structure": "a calculated one from the Materials Project"}, "ground_state": {"method": "r²SCAN+U", "program": "dft", "energy_above_hull_meV_per_atom": 7, "band_gap_eV": 2.05, "magnetic_order": "antiferromagnetic"}, "run_times": {"this_property": ["HSE06 single point with band energies (28 atoms, 24 k-points, bands at 4 k-points, spin-polarised): 64 s on 16 vCPUs (AMD EPYC)."]}}